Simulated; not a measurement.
{"formula": "SrSi6", "space_group": "Cmcm", "property": "electron–phonon coupling and superconductivity", "method": {"name": "Harmonic phonons and their coupling to the electrons by linear response in r²SCAN, without spin–orbit coupling, and then the isotropic Eliashberg equations, with an assumed μ* of 0.13, the conventional value (arXiv:cond-mat/9604124), which we take at the phonons' root mean square energy", "program": "dft", "known_error": "In our tests on 39 superconductors it gave 0.3 to 5.5 times the measured transition temperature, and typically 1.3 times, on 20 its λ was typically 1.5 times the value inferred from experiment, and a few metals that hardly superconduct, or don't, got transitions of up to 12 K."}, "notes": ["The mesh of phonons stands for a supercell 12 Å wide. The electrons' smearing of 0.4 eV, with which the phonons were calculated, can hide a weak charge-density wave. For the sums over the Fermi surface, the phonons and their coupling were interpolated onto a much denser mesh.", "Our own script gets the gap at 0 K, which is Δ and not 2Δ, from the isotropic transition by Mitrović's fit, the coherence length from that gap, and the penetration depth from λ and the plasma energy, as means over directions for a crystal without defects."], "values": {"electron_phonon_coupling_lambda": 0.47, "lambda_by_the_element_that_moves": {"Sr": 0.13, "Si": 0.34}, "three_lowest_branches_share_of_lambda_percent": 25, "most_strongly_coupled_share_of_the_zone_that_gives_half_of_lambda_percent": 42, "superconducting_temperature_K": 0.99, "superconducting_temperature_at_other_mu_star_K": {"0.10": 1.8, "0.16": 0.47}, "superconducting_temperature_anisotropic_K": 1.2, "superconducting_temperature_by_mcmillans_formula_K": 1.2, "superconducting_temperature_by_allen_and_dynes_formula_K": 1.3, "superconducting_gap_meV": 0.15, "gap_spread_percent": 80, "london_penetration_depth_nm": 51, "coherence_length_nm": 740, "sommerfeld_coefficient_with_phonon_enhancement_mJ_per_K2_per_mol_of_formula_units": 6.2, "states_of_both_spins_at_fermi_level_per_eV_per_atom": 0.26, "plasma_energy_eV": 4.7, "root_mean_square_fermi_speed_1e6_m_per_s": 0.79, "coupling_weighted_logarithmic_mean_phonon_energy_meV": 19, "coupling_weighted_root_mean_square_phonon_energy_meV": 28, "lambda_times_mean_square_phonon_energy_meV2": 370, "phonon_energy_below_which_half_of_lambda_lies_meV": 17, "highest_phonon_energy_meV": 54}, "structure": {"cell": {"a": 4.471, "b": 10.272, "c": 11.758}, "sites": [["Sr", "4c", 0, 0.227, 0.25], ["Si", "8f", 0, 0.0581, 0.6479], ["Si", "8f", 0, 0.2533, 0.5383], ["Si", "8f", 0, 0.4774, 0.5998]], "relaxed_in": "r²SCAN", "starting_structure": "a calculated one from the Materials Project"}, "ground_state": {"method": "r²SCAN", "program": "dft", "energy_above_hull_meV_per_atom": 105, "magnetic_order": "none"}, "notes_on_the_results": {"notes": ["The anisotropic transition temperature is from equations that let the gap vary over the Fermi surface, and follow the density of states away from the Fermi level. At a quarter of that temperature, the middle 90% of the states at the Fermi level have gaps of 0.10 to 0.24 meV, a spread of 80% of their mean.", "With an eighth of the points on the mesh for the Fermi surface, λ comes out 2% higher, and the transition 0.1 K higher. The full mesh's density of states is within 3% of the converged one. The phonons' own mesh wasn't refined. The phonons were calculated directly at none of the wavevectors that would double the primitive cell, so an instability there could be missed."]}, "run_times": {"this_property": ["r²SCAN single point, 2 runs (14 atoms): 9 s (30 k-points) and 20 s (384 k-points) on 4 vCPUs.", "r²SCAN relaxation (14 atoms, 180 k-points, 6 steps): 28 s on 4 vCPUs (Intel Xeon 6975P-C).", "r²SCAN relaxation (14 atoms, 384 k-points, 7 steps): 10 s on 16 vCPUs (AMD EPYC).", "r²SCAN DFPT electron–phonon coupling with its ground state, Boltzmann resistivity and Eliashberg equations (14 atoms, 243 k-points, 9-point q-mesh, 4,608-point fine k- and q-mesh): 23 min on 60 vCPUs (AMD EPYC).", "Together these used 23 vCPU-hours."]}}